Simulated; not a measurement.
{"formula": "HgGaSbTe", "space_group": "R3m", "property": "surface energy and work function", "of": {"face": "(1 0 -1 1)", "terminations": ["half a plane of Hg, with Te at 1.47 Å beneath it as cut", "half a plane of Hg, with Sb at 0.46 Å beneath it as cut"]}, "method": {"name": "r²SCAN+rVV10 on a slab", "program": "dft"}, "notes": ["The cut leaves half of one plane on each side, and a face that ends in a whole plane can have very different values.", "The cut breaks 4.5 Hg–Te (2.84 Å), 3.0 Ga–Sb (2.68 Å) and 1.5 Hg–Sb (2.73 Å) bonds per nm², for the two new faces together.", "The slab's two sides differ, so its energy and stress are their means, and any pair of numbers is in the order of the terminations.", "The slab is bare and stoichiometric. A learned potential (PET-OMat) chose its cut and starting positions, from which r²SCAN+rVV10 relaxed it, with its middle held.", "The values leave out spin–orbit coupling."], "caution": "Some of these results are doubtful; see the notes after them.", "values": {"mean_surface_energy_J_per_m2": null, "work_function_eV": null}, "structure": {"cell": {"a": 4.422, "c": 22.21}, "sites": [["Hg", "3a", 0, 0, 0], ["Ga", "3a", 0, 0, 0.4921], ["Sb", "3a", 0, 0, 0.1227], ["Te", "3a", 0, 0, 0.611]], "relaxed_in": "r²SCAN+rVV10", "starting_structure": "a calculated one, made by putting other elements into a structure from the Materials Project or the Crystallography Open Database and relaxing it with the learned potential PET-OMat", "slab": {"atoms": 32, "thickness_A": 15.1, "surface_cell": {"a": 4.42, "b": 15.03, "gamma": 90.0}}}, "ground_state": {"method": "r²SCAN+rVV10", "program": "dft", "energy_above_hull_meV_per_atom": 29, "magnetic_order": "none"}, "notes_on_the_results": {"notes": ["More than 3.5 Å below the face, neighbouring atoms move 0.7 Å against each other as the slab relaxes, so it may no longer be a piece of this crystal. So its figures are unreliable, and none is given as a value.", "The remaining notes are on the crystal's structure and ground state.", "The ground state's bands, in r²SCAN+rVV10, touch or overlap only slightly, and that functional can close a real gap."], "on_the_method": {"known_error": "None applies, since it gives no value."}}, "run_times": {"this_property": ["The learned potential PET-OMat, first guess at the structure, which DFT may not use (4 atoms): 7 s on 4 vCPUs (Intel Xeon).", "The learned potential PET-OMat, screening and relaxations of candidate slabs, 3 runs (at most 112 atoms): from 25 s (1 face) to 2.2 min (12 faces) on 16 vCPUs, summing to 3.3 min.", "r²SCAN+rVV10 relaxation in a fixed cell, 4 runs (cell with vacuum): from 47 s (16 atoms, 45 k-points, 5 steps) to 2.8 min (32 atoms, 27 k-points, 11 steps) on 16 vCPUs (AMD EPYC), summing to 5.5 min.", "r²SCAN+rVV10 single point, 3 runs: from 2.5 min (4 atoms, 1,638 k-points) to 9.7 min (28 atoms, 56 k-points, cell with vacuum) on 4 vCPUs, summing to 17 min.", "r²SCAN+rVV10 single point, 5 runs: from 59 s (16 atoms, 104 k-points, cell with vacuum) to 1.8 min (32 atoms, 52 k-points, cell with vacuum) on 16 vCPUs (AMD EPYC), summing to 6.2 min.", "r²SCAN+rVV10 single point with band energies (28 atoms, 56 k-points, bands at 20 k-points, cell with vacuum): 90 s on 16 vCPUs (AMD EPYC).", "Together these used 5.6 vCPU-hours.", "These runs were for 4 cuts of its faces together."]}}